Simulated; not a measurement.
{"formula": "CsYTe3O8", "space_group": "R-3", "property": "relaxed structure and ground state", "method": {"name": "vdW-DF2", "program": "VASP 6.6.1", "in_general": "The crystal is relaxed with density functional theory in VASP, a plane-wave PAW code, using vdW-DF2, a nonlocal van der Waals functional, with spin. DFT starts from a learned potential's guess (PET-MAD or PET-OMat) where that lies near the starting structure, and from the starting structure too where the guess goes far. A few collinear magnetic orders are tried wherever a moment survives, and the relaxation keeps the starting symmetry unless such an order lowers it. All this is at 0 K, for perfectly ordered crystals, without zero-point energy, spin–orbit coupling or a Hubbard U. VASP gives the energies, forces and stresses, and our own optimiser moves the atoms and the cell, with the stress corrected for the finite cutoff."}, "structure": {"cell": {"a": 7.584, "c": 29.952}, "sites": [["Cs", "6c", 0, 0, 0.1427], ["Y", "3a", 0, 0, 0], ["Y", "3b", 0, 0, 0.5], ["Te", "18f", 0.001, 0.4876, 0.9387], ["O", "6c", 0, 0, 0.2598], ["O", "6c", 0, 0, 0.3822], ["O", "18f", 0.011, 0.2464, 0.9525], ["O", "18f", 0.0446, 0.5503, 0.1238]], "relaxed_in": "vdW-DF2", "starting_structure": "a measured one from the Crystallography Open Database", "before_relaxation": {"space_group": "R-3", "cell": {"a": 7.377, "c": 28.933}, "sites": [["Cs", "6c", 0, 0, 0.1426], ["Y", "3a", 0, 0, 0], ["Y", "3b", 0, 0, 0.5], ["Te", "18f", 0.0017, 0.4951, 0.94], ["O", "6c", 0, 0, 0.2593], ["O", "6c", 0, 0, 0.3819], ["O", "18f", 0.0063, 0.2477, 0.9513], ["O", "18f", 0.0424, 0.5274, 0.1228]]}}, "values": {"volume_Å3_per_atom": 19.13, "density_g_per_cm3": 4.89, "formation_energy_eV_per_atom": -1.885, "band_gap_eV": 3.34, "least_direct_gap_eV": 3.41, "magnetic_order": "none"}, "measured": ["Measured at 298 K: a = 7.377 Å and c = 28.933 Å (Kim et al., Inorganic Chemistry, 2014; COD 4341956). The relaxed volume is 9.4% larger. In the measured cell, the relaxed fractional coordinates put every atom within 0.17 Å of its measured place."], "notes_on_the_results": {"notes": ["Relaxed CsYTe₃O₈: space group R-3, 26 atoms in the primitive cell, 19.13 Å³ per atom, 4.89 g/cm³", "Neighbours: Cs has 10 O at 3.20 to 3.64 Å [3 more O at 4.05 Å]. Y1 and Y2 have 6 O at 2.30 to 2.32 Å [YO₆ octahedron, angles 86 to 94°]. Te has 4 O (2 at 1.90 to 1.91 and 2 at 2.22 to 2.23 Å, the nearest two 99° apart). O1 has 3 Te at 2.22 Å and 1 Cs at 3.51 Å. O2 has 3 Te at 2.23 Å. O3 has 1 Te at 1.91 Å, 1 Y at 2.32 Å and 1 Cs at 3.39 Å. O4 has 1 Te at 1.90 Å, 1 Y at 2.30 Å and 2 Cs at 3.20 and 3.64 Å.", "Formation energy: −1.885 eV per atom, from bcc Cs (space group Im-3m), hcp Y (space group P6_3/mmc), trigonal Te (space group P3_121) and O₂ molecules.", "Magnetism: no moments survive from a start with parallel spins.", "Band gap (vdW-DF2): 3.34 eV, indirect, from a point near k = (0.02, 0.36, 0.41) to Γ. The least direct gap is 3.41 eV, at a point near k = (0.37, −0.08, 0.33). Here k is in the reciprocal axes of the conventional cell."]}, "run_times": {"this_calculation": ["VASP, vdW-DF2 single point, 2 runs (26 atoms): 2.3 min (16 k-points, spin-polarised, light settings) and 2.5 min (49 k-points) on 32 vCPUs (AMD EPYC).", "The learned potential PET-OMat, finite-difference Hessian to precondition DFT's relaxation (26 atoms): 11 s on 4 vCPUs (Intel Xeon).", "VASP, vdW-DF2 relaxation (26 atoms, 16 k-points, 6 steps): 6.8 min on 32 vCPUs (AMD EPYC).", "VASP, vdW-DF2 single point with band energies (26 atoms, 25 k-points, bands at 94 k-points): 11 min on 32 vCPUs (Intel Xeon).", "Together these used 12 vCPU-hours."]}}